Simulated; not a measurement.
{"formula": "Li3V2O4F2", "space_group": "P2_1/m", "property": "relaxed structure and formation energy", "method": {"name": "r²SCAN+U (U = 1 eV on V)", "program": "dft", "known_error": "On oxides and halides with a U in our tests, it missed measured formation enthalpies by 0.03 eV per atom and volumes by 1% on average. Its competing phases and elements may have used any of our builds. Put on one zero, their energies agreed within 0.13 meV per atom in nine of ten, but about one magnetic run in fifty ended in another state."}, "notes": ["A learned potential took the relaxation's first steps, and DFT finished it. No distortion of lower symmetry was looked for, except any that an order of spins or orbitals brings, so the crystal may be unstable against one.", "The hull is built from a list of measured and predicted phases of these elements, in the same method. Most of those were relaxed by a learned potential and then loosely by DFT, which in a few left the potential's cell as it was.", "The energies of the metals with a U, and of O₂, F₂ and Cl₂, each have a shift that is fitted to measured formation enthalpies.", "In our tests on fluorides of Cr and Co, the method favoured the metal's higher valence by about 0.2 eV per metal atom, which bears on the energy above the hull.", "A label such as Li1 counts that element's sites, in the structure's order.", "The formation energy is relative to bcc Li, V's fitted energy, O₂'s fitted energy and F₂'s fitted energy.", "In our tests on oxides, the gap in r²SCAN with a U missed measured ones by 0.5 eV on average, and was about as often too wide as too narrow.", "r²SCAN+U can choose the wrong magnetic order, or give one to a crystal that really has none."], "caution": "Some of these results are doubtful; see the notes after them.", "structure": {"cell": {"a": 5.035, "b": 5.971, "c": 7.768, "beta": 103.2}, "sites": [["Li", "2e", 0.3254, 0.25, 0.3773], ["Li", "4f", 0.2162, 0.5011, 0.6157], ["V", "2a", 0, 0, 0], ["V", "2e", 0.514, 0.25, 0.9896], ["O", "2e", 0.2224, 0.25, 0.1273], ["O", "2e", 0.7699, 0.25, 0.8632], ["O", "4f", 0.292, -0.0027, 0.864], ["F", "2d", 0.5, 0, 0.5], ["F", "2e", 0.023, 0.25, 0.4826]], "relaxed_in": "r²SCAN+U (U = 1 eV on V)", "before_relaxation": {"source": "a calculated one from the Materials Project", "space_group": "P2_1/m", "cell": {"a": 5.143, "b": 6.104, "c": 8.09, "beta": 107.45}, "sites": [["Li", "2e", 0.3138, 0.25, 0.3815], ["Li", "4f", 0.2297, 0.5006, 0.6196], ["V", "2a", 0, 0, 0], ["V", "2e", 0.4994, 0.25, 0.9984], ["O", "2e", 0.2528, 0.25, 0.135], ["O", "2e", 0.758, 0.25, 0.8775], ["O", "4f", 0.2771, 0.0033, 0.8646], ["F", "2d", 0.5, 0, 0.5], ["F", "2e", 0.0208, 0.25, 0.482]]}}, "values": {"formation_energy_eV_per_atom": -2.676, "energy_above_hull_meV_per_atom": 79, "band_gap_eV": 0.56, "gap_is_direct": true, "least_direct_gap_eV": 0.56, "density_g_per_cm3": 3.28, "volume_Å3_per_atom": 10.34, "magnetic_order": "ferromagnetic", "kind_of_order_is_decided_in_this_method": false, "net_moment_μB_per_formula_unit": 3.0, "dimensions_of_bonding": 3, "is_polar": false, "nearest_neighbours_Å": {"V–O": 1.79, "Li–F": 1.85, "Li–O": 1.88}, "neighbours": {"Li1": "3 F (2 at 1.88 and 1 at 1.89 Å) and 1 O at 1.89 Å [LiF₃O, with angles of 96, 105, 113 and 121°]", "Li2": "3 F (1 at 1.85 and 2 at 1.95 Å) and 1 O at 1.88 Å [LiF₃O tetrahedron, angles 95 to 121°]", "V1": "6 O (2 at 1.99, 2 at 2.00 and 2 at 2.03 Å) [VO₆ octahedron, angles 83 to 97°]", "V2": "6 O at 1.79 to 2.00 Å [VO₆ octahedron, uneven bonds, angles 82 to 98°]", "O1 and O3": "1 Li at 1.88 to 1.89 Å and 3 V at 1.98 to 2.00 Å", "O2": "3 V (1 at 1.79 and 2 at 2.03 Å)", "F1": "4 Li (2 at 1.85 and 2 at 1.88 Å)", "F2": "5 Li (1 at 1.89 and 4 at 1.95 Å)"}, "shortest_distances_of_other_pairs_Å": {"Li–Li": 2.49, "V–V": 2.85, "Li–V": 3.31}, "lowest_mixture_of_other_formulas": [{"formula": "LiF", "space_group": "Fm-3m", "share_of_atoms": 0.364, "formation_energy_eV_per_atom": -3.182, "structure_is_from": "the Materials Project"}, {"formula": "V3O5", "space_group": "P-1", "share_of_atoms": 0.242, "formation_energy_eV_per_atom": -2.519, "structure_is_from": "the Materials Project"}, {"formula": "Li3VO4", "space_group": "Pmn2_1", "share_of_atoms": 0.242, "formation_energy_eV_per_atom": -2.5, "structure_is_from": "the Materials Project"}, {"formula": "V2O3", "space_group": "C2/c", "share_of_atoms": 0.151, "formation_energy_eV_per_atom": -2.517, "structure_is_from": "the Materials Project"}], "energy_above_that_mixture_meV_per_atom": 79}, "notes_on_the_results": {"notes": ["Through its 1 O and 3 F, Li1 shares edges with 2 Li, and corners with 6 Li (Li–F–Li 94 to 180°) and 3 V. Through its 1 O and 3 F, Li2 shares edges with 2 Li, and corners with 7 Li (Li–F–Li 94 to 180°) and 3 V. Through its 6 O, V1 shares edges with 6 V, and corners with 4 Li. Through its 6 O, V2 shares edges with 6 V, and corners with 5 Li.", "No other structure of this formula was found to lie lower.", "The magnetic order is undecided, since the lowest states are too close to rank with confidence.", "Occupations of the d shells' natural orbitals, out of 1 for each spin, with U = 1 eV on V: V1, majority 0.97, 0.88, 0.29, 0.25, 0.15 and minority 0.24, 0.22, 0.10, 0.09 × 2; V2, majority 0.98, 0.38, 0.31, 0.26 × 2 and minority 0.31, 0.27, 0.16 × 2, 0.10.", "The electrons with a U may settle in several states, and this is the lowest that a search found in this cell.", "The band gap is direct, at the zone-boundary point k = (0, 0, 0.5). Both edges of the gap belong to the majority spin. The valence bands are as high at Γ, to within 0.01 eV. The conduction bands are as low at a point near k = (0.5, 0.38, −0.5), to within 0.01 eV. Here k is in the reciprocal axes of the conventional cell."]}, "run_times": {"relaxation_and_ground_state": ["The learned potential PET-OMat, first guess at the structure, which DFT may not use (22 atoms): 11 s on 4 vCPUs (AMD EPYC).", "r²SCAN+U single point, 5 runs (22 atoms): from 13 s (60 k-points, light settings) to 2.2 min (40 k-points, spin-polarised) on 4 vCPUs (Intel Xeon), summing to 3.6 min.", "r²SCAN+U single point, 23 runs (spin-polarised): from 12 s (22 atoms, 60 k-points, light settings) to 78 s (88 atoms, 25 k-points, light settings) on 16 vCPUs, summing to 11 min.", "r²SCAN+U search for the lowest filling of the orbitals, 2 runs (22 atoms, 12 k-points, spin-polarised, light settings): 51 s to 4.6 min each on 4 vCPUs (Intel Xeon).", "r²SCAN+U relaxation, 5 runs (spin-polarised): from 55 s (22 atoms, 80 k-points, 16 steps) to 2.4 min (44 atoms, 50 k-points, 8 steps) on 16 vCPUs (Intel Xeon), summing to 6.8 min.", "r²SCAN+U single point with band energies, 3 runs (22 atoms, 180 k-points, spin-polarised): from 19 s (bands at 15 k-points) to 38 s (bands at 184 k-points) on 16 vCPUs (Intel Xeon), summing to 81 s.", "Together these used 5.8 vCPU-hours."]}}